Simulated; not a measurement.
{"property": "formation energy and charge levels of a defect in a 2D semiconductor or insulator", "host": "monolayer WSSe (Janus 2H)", "formula": "WSSe", "defect": "an interstitial of Ti inside the layer", "symbol": "Ti_i", "series": ["Interstitials in monolayer WSSe, with what is put in changing", "Monolayers with Ti as an interstitial, with the host changing"], "method": "Plane-wave PAW DFT in our DFT code, on a free-standing monolayer that repeats only in its plane, with no symmetry and no vibrations. r²SCAN+rVV10 made 125 rough relaxations in a cell of 48 sites at one k-point, from different sites, remade bonds, random moves and net spins, and from the lowest neutral shapes among 120 relaxations in a learned potential. The search had no starts from the learned potential PET-MAD. In 3,051 other cases its starts gave a neutral form over 0.1 eV (4% of a typical gap) below the other first starts' in 1.0%, and such a form of another defect in 2.4%. That test covered only neutral states. r²SCAN+rVV10 relaxed the lowest few at each charge in the main cell of 108 sites at Γ, and HSE06, which has no dispersion here, relaxed the lowest few of those, and each charge's shape at the next. r²SCAN+rVV10 also tried HSE06's lowest. rev-vdW-DF2 relaxed only r²SCAN+rVV10's lowest, or failing that HSE06's. Each of these three functionals has its own lattice, which is held. Forces were brought under 0.025 eV/Å. The charges from −2 to +2 were tried. The screened hybrid is a single point on HSE06's structure. It is r²SCAN with a share of exact exchange that follows the sheet's calculated screening, from 7% at short range to 100% at long range. Spin–orbit coupling is only in the values that name it, which are single points with any moment along the normal. Each listed charge's lowest state in the main cell was tested by our DFT code's search for lower electronic states. A charged cell is corrected to a lone defect by our own form of the dielectric-slab correction (after Komsa and others, Phys. Rev. X 4, 031044), with r²SCAN+rVV10's static polarisabilities and the far atoms' potentials.", "lab_check_and_known_error": "This kind missed its lab check for levels, sites and ionisation energies, and passed it for the type of doping. The levels were measured by tunnelling in Mo and W dichalcogenides on substrates, while these sheets are free, and are themselves uncertain by 0.1 to 0.35 eV. With spin–orbit shifts added, HSE06's one-electron levels missed 21 measured depths by 0.30 eV on average (14% of the gap, against a mark of 10%), mostly by being shallower, and ordered 87% of clearly different pairs rightly. Its charge transition levels missed 12 by 0.29 eV (15%), the screened hybrid's by 0.27 (14%), and both ordered only 55% rightly. HSE06 had the measured type of doping in 24 of 26 cases, and the site, shape or spin in 10 of 14, some of them measured on thicker crystals, and two hosts' ionisation energies missed by 3% on average. Before doubtful measurements were set aside those were 25 of 29, 10 of 15 and, for three hosts, 6%. No formation energy was checked against a measurement. In r²SCAN+rVV10, and mostly in Mo and W dichalcogenides, a cell about twice as large moved formation energies and levels by 0.02 eV on average (under 1% of the mean energy or gap), though a shallow carrier's can move by 0.2. In that functional VASP repeated 49 formation energies to 0.02 eV on average (0.7% of their mean size), and 99 levels to under 0.01 eV (0.3% of the gap). In 59 cases from across this kind, a search with three times the starts found an HSE06 state that was over 0.1 eV lower (4% of a typical gap) at 10 of 195 charges, by up to 0.85 eV, though at none in a Mo or W dichalcogenide.", "definitions": "A defect counts as named while its guests stay near their sites and no other atom leaves its own by most of a bond. Other defects of the same atoms, such as swaps, weren't searched in full. Charge transition levels are thermodynamic, between the lowest shapes and spins found at each charge, and include the weakly screened energy of charging a sheet in vacuum. Of the band gaps, only the screened hybrid's and G₀W₀'s have that energy too, so a level just beyond another method's edge (a negative depth) can be inside a free sheet's gap. The screened hybrid's depths can be a few tenths of an eV too large, as its gap is mostly wider than G₀W₀'s and lacks spin–orbit coupling. A substrate or a dielectric would narrow the gap, and make donors and acceptors shallower. A carrier spreads over the cell if its mean weight on the outer half of the atoms is over 60% of that on all. A charge that is only such a carrier isn't counted, and a method that doesn't hold a charge has no value for its levels. A defect that is positive at mid-gap acts as a donor, and one that is negative as an acceptor, while a neutral one may still be a deep trap. There two charges are given where a level lies within 0.1 eV, and a neutral defect's spread carrier counts as given up. The screening length is 2π times the in-plane polarisability. One-electron levels are Kohn–Sham eigenvalues above that method's valence band, aligned by the far atoms with no charge correction. They're among the ten bands on either side of the last filled one, less those that spread over the cell. Without spin or spin–orbit coupling each holds two electrons. HSE06's solid reservoirs have r²SCAN+rVV10's cells, which are scaled to its own minimum unless they hold layers, chains or molecules. In a limit that is rich in one of the host's elements, the monolayer sets the other's, and no further compound is considered. A method in which the monolayer is unstable against its elements has no such limits. Heights count from the bent sheet, and nearest atoms are in Å from the defect's middle, with z along the normal. Moments are Hirshfeld's. A small v is a vacancy.", "notes": ["In HSE06 and r²SCAN+rVV10 neutral Ti_i is metastable, since the same atoms are lower as another defect, which is described at the end. No barrier between them was calculated, and no other neutral value is of that form.", "Ti_i(0) is counted, in r²SCAN+rVV10 and the runs that start from it, with another shape. There: One W lies 0.44 Å along the normal and 0.96 Å sideways from a site of W, with 1 Ti at 2.39 Å, 4 Se at 2.43 (×2), 2.65 and 3.03 Å, 2 S at 2.59 Å and 4 W at 2.69 (×2) and 3.49 (×2) Å. From it, that site's other neighbours are 1 S at 4.46 Å. One Ti lies 1.35 Å along the normal and 0.53 Å sideways from a site of W, with 3 S at 2.23 and 2.37 (×2) Å, 5 W at 2.39, 3.08 (×2) and 3.62 (×2) Å and 1 Se at 2.71 Å. The sheet bends by 0.2 Å across the cell.", "At the charge +2, r²SCAN+rVV10 didn't hold a further hole at the defect, though a run held it with the same atoms as another defect.", "In HSE06 the level to the charge -2 lies well inside the conduction band, and isn't listed."], "host_values": {"vacuum": "Energies count from the mean of the two faces' vacuum levels. In HSE06 that of the S face, at positive z, lies 0.74 eV above the Se face's.", "lattice_constants_Å": {"HSE06": [3.222], "r²SCAN+rVV10": [3.234], "rev-vdW-DF2": [3.238]}, "bonds_in_HSE06_Å": {"W–S": [2.41], "W–Se": [2.52]}, "band_gap_eV": {"HSE06": 2.24, "screened hybrid": 2.76, "r²SCAN+rVV10": 1.85, "rev-vdW-DF2": 1.74, "r²SCAN+rVV10 with spin–orbit coupling": 1.58, "G₀W₀ from r²SCAN, on HSE06's structure": 2.54}, "valence_band_from_the_vacuum_eV": {"HSE06": -5.82, "screened hybrid": -6.12, "r²SCAN+rVV10": -5.67, "rev-vdW-DF2": -5.64, "r²SCAN+rVV10 with spin–orbit coupling": -5.43}, "static_screening_length_in_r²SCAN+rVV10_Å": 41.2, "formation_energy_eV_per_formula_unit": {"HSE06": -2.31, "r²SCAN+rVV10": -2.05, "rev-vdW-DF2": -1.95}}, "formation_energy_when_neutral_eV": {"caution": "Some of these results are doubtful; see the notes after them.", "from hcp Ti": {"HSE06": 4.29, "r²SCAN+rVV10": 4.06, "rev-vdW-DF2": 3.99}, "notes_on_the_results": {"caution": ["At the charge 0, r²SCAN+rVV10 has another shape or spin than HSE06, and rev-vdW-DF2 starts from that. At the charge 0 the same atoms were 2.2 eV lower as another defect, in HSE06, which isn't counted."]}}, "energy_released_as_the_free_neutral_atom_joins_the_sheet_eV": {"HSE06": -0.2, "r²SCAN+rVV10": 0.82, "rev-vdW-DF2": 1.42}, "charge_with_the_Fermi_level_at_mid_gap": {"HSE06": "0", "screened hybrid": "0", "r²SCAN+rVV10": "0", "rev-vdW-DF2": "0"}, "charges_stable_within_the_gap": {"HSE06": [1, 0, -1], "screened hybrid": [1, 0, -1]}, "charge_transition_levels": [{"transition": "(+1/0)", "caution": "Some of these results are doubtful; see the notes after them.", "from_the_vacuum_eV": {"HSE06": -5.28, "screened hybrid": -5.25, "r²SCAN+rVV10": -5.44, "rev-vdW-DF2": -5.54, "r²SCAN+rVV10 with spin–orbit coupling": -5.41}, "above_the_valence_band_eV": {"HSE06": 0.54, "screened hybrid": 0.86, "r²SCAN+rVV10": 0.22, "rev-vdW-DF2": 0.1, "r²SCAN+rVV10 with spin–orbit coupling": 0.01}, "below_the_conduction_band_eV": {"HSE06": 1.7, "screened hybrid": 1.9, "r²SCAN+rVV10": 1.63, "rev-vdW-DF2": 1.64, "r²SCAN+rVV10 with spin–orbit coupling": 1.57}, "notes_on_the_results": {"caution": ["At the charge 0, r²SCAN+rVV10 has another shape or spin than HSE06, and rev-vdW-DF2 starts from that. At the charge +1 the same atoms were 2.3 eV lower as another defect, in r²SCAN+rVV10's rough search, which isn't counted. At the charge 0 the same atoms were 2.2 eV lower as another defect, in HSE06, which isn't counted."]}}, {"transition": "(0/-1)", "caution": "Some of these results are doubtful; see the notes after them.", "from_the_vacuum_eV": {"HSE06": -4.27, "screened hybrid": -4.43, "r²SCAN+rVV10": -4.16, "rev-vdW-DF2": -4.25, "r²SCAN+rVV10 with spin–orbit coupling": -4.16}, "above_the_valence_band_eV": {"HSE06": 1.54, "screened hybrid": 1.69, "r²SCAN+rVV10": 1.5, "rev-vdW-DF2": 1.39, "r²SCAN+rVV10 with spin–orbit coupling": 1.27}, "below_the_conduction_band_eV": {"HSE06": 0.69, "screened hybrid": 1.08, "r²SCAN+rVV10": 0.35, "rev-vdW-DF2": 0.35, "r²SCAN+rVV10 with spin–orbit coupling": 0.31}, "notes_on_the_results": {"caution": ["At the charge 0, r²SCAN+rVV10 has another shape or spin than HSE06, and rev-vdW-DF2 starts from that. At the charge 0 the same atoms were 2.2 eV lower as another defect, in HSE06, which isn't counted. At the charge -1 the same atoms were 1.6 eV lower as another defect, in r²SCAN+rVV10's rough search, which isn't counted."]}}], "agreement_of_the_methods": "HSE06, r²SCAN+rVV10 and rev-vdW-DF2 agree on the sign of the formation energy from the elements, and span 0.30 eV, or 7% of the largest. HSE06, screened hybrid, r²SCAN+rVV10 and rev-vdW-DF2 agree on its charge at mid-gap. From the vacuum, the 4 functionals' (+1/0) levels span 0.29 eV, or 13% of HSE06's gap. From the vacuum, the 4 functionals' (0/-1) levels span 0.27 eV, or 12% of HSE06's gap.", "states": [{"charge": 1, "method": "HSE06", "net_spin_μB": 1, "structure": "One W lies 0.48 Å along the normal and 1.06 Å sideways from a site of W, with 4 Se at 2.44 (×2), 2.66 and 2.87 Å, 1 Ti at 2.48 Å, 3 S at 2.58 (×2) and 3.17 Å and 4 W at 2.64 (×2) and 3.54 (×2) Å. From it, that site's other neighbours are 1 S at 4.56 Å. One Ti lies 1.31 Å along the normal and 0.56 Å sideways from a site of W, with 3 S at 2.21 and 2.36 (×2) Å, 5 W at 2.48, 3.01 (×2), 3.63 and 3.65 Å and 1 Se at 2.59 Å. The sheet bends by 0.2 Å across the cell.", "largest_moments_μB": ["W 0.46", "W 0.10", "W 0.10", "Se 0.06", "Ti 0.06"], "Bader_charges_e": ["W +0.97", "Ti +1.54"], "one_electron_levels_in_the_gap_eV": {"HSE06": ["0.09: up, filled, 60% on W, 20% on Se, 16% on S", "1.61: up, empty, 55% on W, 20% on S, 12% on Se, 12% on Ti", "1.75 (×2): up, empty, 42% on W, 32% on Ti, 15% on S, 12% on Se", "2.18 (×2): up, empty, 50% on W, 20% on Ti, 15% on Se, 15% on S", "1.00: down, empty, 50% on W, 19% on S, 18% on Se, 13% on Ti", "1.67: down, empty, 52% on W, 20% on S, 16% on Ti, 12% on Se", "1.79: down, empty, 42% on Ti, 34% on W, 16% on S, 9% on Se", "2.15: down, empty, 36% on W, 31% on Ti, 17% on Se, 15% on S", "2.23: down, empty, 44% on W, 27% on Ti, 16% on Se, 13% on S"], "r²SCAN+rVV10 with spin–orbit coupling": ["0.00: filled", "0.42: empty", "0.97: empty", "1.02 (×2): empty", "1.07: empty", "1.12: empty", "1.38: empty", "1.45: empty", "1.49: empty", "1.53 (×2): empty"]}, "charge_correction_eV": 0.81, "nearest_atoms": ["W 0.77 0.45 -0.40", "Ti -0.62 -0.37 1.48", "Se -1.49 -0.86 -0.91", "S -2.41 -1.38 2.31", "S 1.64 -1.02 1.53", "S -0.07 1.93 1.53", "Se -0.27 2.13 -1.84", "Se 1.70 -1.29 -1.84", "W 1.42 2.98 -0.06", "W 3.29 -0.25 -0.06", "Se 2.99 1.73 -1.70", "W -1.80 -2.94 0.45", "W -3.45 -0.08 0.44", "S 3.03 1.75 1.39", "W -1.82 2.81 0.14", "W 1.52 -2.97 0.14", "S -0.05 -3.88 1.78", "S -3.39 1.90 1.78"], "next_states_found": [{"higher_by_eV": {"HSE06": 0.26}, "net_spin_μB": 1, "structure": "One W lies 0.13 Å from the sheet's middle plane, in a hollow, with 1 Ti at 2.38 Å, 3 S at 2.41 (×2) and 2.47 Å, 4 W at 2.44 (×2) and 3.74 (×2) Å and 3 Se at 2.50 (×2) and 2.58 Å. One Ti lies 0.08 Å along the normal and 0.67 Å sideways from a site of W, with 3 S at 2.23 and 2.85 (×2) Å, 3 Se at 2.36 and 2.91 (×2) Å and 5 W at 2.38, 2.78 (×2) and 3.36 (×2) Å."}]}, {"charge": 0, "method": "HSE06", "net_spin_μB": 0, "structure": "One W lies 0.13 Å from the sheet's middle plane, in a hollow, with 1 Ti at 2.36 Å, 3 S at 2.41 (×2) and 2.46 Å, 5 W at 2.43 (×2), 3.76 (×2) and 3.86 Å and 3 Se at 2.51 (×2) and 2.56 Å. One Ti lies 0.05 Å along the normal and 0.62 Å sideways from a site of W, with 3 S at 2.26 and 2.81 (×2) Å, 5 W at 2.36, 2.83 (×2) and 3.34 (×2) Å and 3 Se at 2.38 and 2.84 (×2) Å. Of the host's atoms, these have drawn together: W–W from 3.22 to 2.87 Å (×2).", "Bader_charges_e": ["W +0.94", "Ti +1.44"], "one_electron_levels_in_the_gap_eV": {"HSE06": ["0.28: filled, 46% on W, 27% on Ti, 14% on S, 13% on Se", "1.92: empty, 64% on W, 17% on Se, 15% on S", "2.19: empty, 63% on W, 21% on Se, 13% on S"], "r²SCAN+rVV10 with spin–orbit coupling": ["0.03 (×2): filled", "0.29 (×2): filled", "1.22 (×2): empty", "1.25 (×2): empty", "1.50 (×2): empty"]}, "nearest_atoms": ["W -1.02 0.59 0.19", "Ti 1.02 -0.59 0.18", "S 2.39 -1.38 1.80", "Se 2.29 -1.32 -1.69", "S 0.49 1.73 1.68", "S -1.25 -1.29 1.68", "W -1.08 3.02 0.15", "W -3.16 -0.57 0.15", "S -2.73 1.58 1.66", "Se 0.51 1.65 -1.49", "Se -1.17 -1.26 -1.49", "Se -2.70 1.56 -1.49", "W 2.19 -3.17 0.12", "W 3.84 -0.31 0.12", "W 2.19 2.54 0.15", "W -1.11 -3.17 0.15", "S 3.78 1.57 1.64", "S 0.53 -4.06 1.64", "W -4.37 2.52 0.14", "Se 3.74 1.57 -1.57", "Se 0.51 -4.02 -1.57"], "next_states_found": [{"higher_by_eV": {"HSE06": 0.02}, "net_spin_μB": 0, "structure": "One W lies 1.60 Å along the normal and 0.99 Å sideways from a site of W, with 4 S at 2.28 (×2) and 2.55 (×2) Å, 1 Ti at 2.36 Å and 4 W at 2.86 (×2) and 3.83 (×2) Å. From it, that site's other neighbours are 3 Se at 3.83 (×2) and 4.63 Å. One Ti lies 0.52 Å along the normal from a site of W, with 7 W at 2.36, 3.22 (×2), 3.31 (×2) and 3.38 (×2) Å, 3 Se at 2.41 (×2) and 2.43 Å and 1 S at 2.47 Å."}]}, {"charge": -1, "method": "HSE06", "net_spin_μB": 1, "structure": "One W lies 1.56 Å along the normal and 1.02 Å sideways from a site of W, with 4 S at 2.30 (×2), 2.54 and 2.56 Å, 1 Ti at 2.36 Å and 4 W at 2.85 (×2) and 3.87 (×2) Å. From it, that site's other neighbours are 3 Se at 3.79 (×2) and 4.64 Å. One Ti lies 0.52 Å along the normal from a site of W, with 7 W at 2.36, 3.20 (×2), 3.37 (×2) and 3.42 (×2) Å, 3 Se at 2.41 (×2) and 2.44 Å and 1 S at 2.43 Å. The sheet bends by 0.1 Å across the cell.", "largest_moments_μB": ["W 0.55", "Ti 0.09"], "Bader_charges_e": ["W +0.77", "Ti +1.49"], "one_electron_levels_in_the_gap_eV": {"HSE06": ["0.33: up, filled, 62% on W, 16% on Se, 14% on S, 7% on Ti", "0.53: up, filled, 53% on W, 20% on Se, 17% on S, 10% on Ti", "0.87: up, filled, 59% on W, 21% on S, 13% on Se, 8% on Ti", "2.16: up, empty, 65% on W, 16% on S, 16% on Se", "0.03: down, filled, 55% on W, 17% on S, 15% on Se, 13% on Ti", "0.46: down, filled, 61% on W, 17% on Se, 15% on S, 7% on Ti", "0.60: down, filled, 53% on W, 19% on Se, 16% on S, 11% on Ti", "2.04: down, empty, 55% on W, 18% on S, 15% on Se, 12% on Ti", "2.21: down, empty, 66% on W, 16% on Se, 15% on S"], "r²SCAN+rVV10 with spin–orbit coupling": ["0.15: filled", "0.24: filled", "0.39: filled", "0.44: filled", "0.74: filled", "1.31: empty", "1.50: empty", "1.55: empty"]}, "charge_correction_eV": 0.75, "nearest_atoms": ["W 0.00 -0.52 1.68", "Ti 0.00 0.52 -0.43", "S 0.00 2.04 1.46", "S 2.27 -0.54 2.03", "S -2.27 -0.54 2.03", "Se 1.82 -0.51 -1.64", "Se -1.82 -0.51 -1.64", "Se 0.00 2.51 -1.84", "S 0.00 -3.05 1.83", "W 1.82 -2.22 0.31", "W -1.82 -2.22 0.31", "W -1.64 3.22 0.04", "W 1.64 3.22 0.04", "W 3.38 0.51 0.10", "W -3.38 0.51 0.10", "Se 0.00 -3.06 -1.32"], "next_states_found": [{"higher_by_eV": {"HSE06": 0.52}, "net_spin_μB": 1, "structure": "One W lies 0.13 Å from the sheet's middle plane, in a hollow, with 1 Ti at 2.36 Å, 3 S at 2.41 (×2) and 2.43 Å, 5 W at 2.45 (×2), 3.77 (×2) and 3.83 Å and 3 Se at 2.51 (×2) and 2.53 Å. One Ti lies 0.05 Å along the normal and 0.59 Å sideways from a site of W, with 3 S at 2.27 and 2.80 (×2) Å, 5 W at 2.36, 2.84 (×2) and 3.35 (×2) Å and 3 Se at 2.38 and 2.83 (×2) Å. Of the host's atoms, these have drawn together: W–W from 3.22 to 2.87 Å (×4)."}, {"higher_by_eV": {"HSE06": 0.63}, "net_spin_μB": 1, "structure": "One Ti lies 0.44 Å from the sheet's middle plane, in a hollow, with 3 S at 2.35 (×2) and 2.41 Å, 5 W at 2.37, 2.39, 2.44, 3.63 and 3.84 Å and 3 Se at 2.52, 2.69 and 2.72 Å. Of the host's atoms, these have drawn together: W–W from 3.22 to 2.77 Å. Of the host's atoms, these have drawn apart: S–W from 2.41 to 3.41 Å. The sheet bends by 0.2 Å across the cell."}]}], "lowest_neutral_shapes_of_the_search": [{"method": "r²SCAN+rVV10, roughly, in the small cell", "above_the_lowest_eV": 0.0, "net_spin_μB": 0, "structure": "One W lies 0.47 Å along the normal and 0.97 Å sideways from a site of W, with 1 Ti at 2.40 Å, 4 Se at 2.43 (×2), 2.63 and 3.02 Å, 2 S at 2.60 Å and 4 W at 2.67 (×2) and 3.48 (×2) Å. From it, that site's other neighbours are 1 S at 4.47 Å. One Ti lies 1.33 Å along the normal and 0.54 Å sideways from a site of W, with 3 S at 2.22 and 2.35 (×2) Å, 5 W at 2.40, 3.03, 3.05 and 3.60 (×2) Å and 1 Se at 2.71 Å. The sheet bends by 0.2 Å across the cell."}, {"method": "r²SCAN+rVV10, roughly, in the small cell", "above_the_lowest_eV": 0.29, "net_spin_μB": 0, "structure": "One W lies 0.11 Å from the sheet's middle plane, in a hollow, with 1 Ti at 2.35 Å, 3 S at 2.42 (×2) and 2.47 Å, 5 W at 2.42 (×2), 3.75 (×2) and 3.87 Å and 3 Se at 2.51 (×2) and 2.57 Å. One Ti lies 0.61 Å sideways from a site of W, with 3 S at 2.26, 2.73 and 2.85 Å, 5 W at 2.35, 2.76, 2.83, 3.26 and 3.41 Å and 3 Se at 2.38, 2.79 and 2.90 Å. Of the host's atoms, these have drawn together: W–W from 3.23 to 2.81 Å, W–W from 3.23 to 2.83 Å, W–W from 3.23 to 2.86 Å and W–W from 3.23 to 2.87 Å."}, {"method": "r²SCAN+rVV10, roughly, in the small cell", "above_the_lowest_eV": 0.31, "net_spin_μB": 0, "structure": "One Ti lies 0.16 Å from the sheet's middle plane, in a hollow, with 6 W at 2.34 (×3) and 3.78 (×3) Å, 3 S at 2.41 Å and 3 Se at 2.54 Å. Of the host's atoms, these have drawn together: W–W from 3.23 to 2.84 Å, W–W from 3.23 to 2.85 Å, W–W from 3.23 to 2.86 Å (×2) and W–W from 3.23 to 2.87 Å (×2)."}], "the_same_neutral_atoms_as_another_defect": {"lower_by_eV": {"HSE06": 2.23, "r²SCAN+rVV10": 2.04}, "method": "HSE06", "net_spin_μB": 0, "structure": "One Se lies 2.31 Å outwards and 0.46 Å sideways from a site of Se, with 1 Ti at 2.23 Å. From it, that site's other neighbours are 3 W at 4.20 and 4.58 (×2) Å. One Ti lies 0.43 Å outwards and 0.74 Å sideways from a site of Se, with 5 Se at 2.23, 2.60 (×2) and 3.29 (×2) Å and 4 W at 2.73 (×2), 3.25 and 3.63 Å."}, "run_times": ["r²SCAN+rVV10 single point in our DFT code (48 atoms): 16 s on 4 vCPUs (AMD EPYC).", "r²SCAN+rVV10 rough relaxations of the search, up to eight in turn, in our DFT code, 26 runs (49 atoms): 129 to 2,257 s each on 4 vCPUs (AMD EPYC 9755).", "relaxations with a learned potential, and not DFT (49 atoms): 6 s on one shared H100.", "r²SCAN+rVV10 single point in our DFT code, 6 runs (108 to 109 atoms): 33 to 156 s each on 16 vCPUs (AMD EPYC, AMD EPYC 9755).", "r²SCAN+rVV10 relaxation in our DFT code, 16 runs (109 atoms): 128 to 438 s each on 16 vCPUs (AMD EPYC 9755).", "HSE06 single point in our DFT code (108 atoms): 14 s on one H200.", "HSE06 relaxation in our DFT code, 14 runs (109 atoms): 13 to 41 s each on one H100.", "r²SCAN+rVV10 search for a lower electronic state in our DFT code, 5 runs (109 atoms): 409 to 901 s each on 16 vCPUs (AMD EPYC 9755).", "HSE06 search for a lower electronic state in our DFT code, 6 runs (109 atoms): 37 to 66 s each on one H100.", "screened hybrid single point in our DFT code (108 atoms): 34 s on one H200.", "screened hybrid single point with a search for a lower electronic state in our DFT code, 4 runs (109 atoms): 43 to 101 s each on one H100.", "rev-vdW-DF2 single point in our DFT code (108 atoms): 26 s on 16 vCPUs (AMD EPYC).", "rev-vdW-DF2 relaxation with a search for a lower electronic state in our DFT code, 4 runs (109 atoms): 124 to 384 s each on 16 vCPUs (AMD EPYC 9755).", "r²SCAN+rVV10 spin–orbit single point in our DFT code (108 atoms): 15 s on one H200.", "r²SCAN+rVV10 spin–orbit single point with a search for a lower electronic state in our DFT code, 4 runs (109 atoms): 20 to 46 s each on one H100."]}